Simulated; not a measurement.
{"formula": "Tb5Ge3C", "space_group": "P6_3/mcm", "property": "optical response and colour of a metal", "method": {"name": "r²SCAN", "program": "our DFT code", "known_error": "In our tests on 21 metals, its reflectance near 633 nm missed the measured one by 4 percentage points in the median, but by 19 to 28 in copper, TiN and AuAl₂, and in an earlier test by 38 in VN."}, "notes": ["The spectrum is that of independent particles, without local fields or spin–orbit coupling. The free electrons' damping isn't calculated, but taken as 0.1 eV. The transitions between bands are smeared by 0.1 eV, and their lifetimes, which would smooth peaks and dips, are left out.", "A reflectance is a flat surface's at normal incidence, and the colour is that of its mirror reflection in daylight. They and ε are means over polarisations. The film is free-standing and has that mean ε, and the sunlight is AM1.5G. The sphere is far smaller than the wavelength, and a value for a range is a mean over photon energy. The dip is the lowest clear local minimum from 390 to 750 nm, and its place is only rough.", "The 4f electrons of Tb are held in the core, so every transition from or to them is missing.", "The lowest plasmon is taken as the first energy at which ε₁ rises through zero with an ε₂ under 2, or under 5 if that zero is sharp. The strongest peak of energy loss can lie far higher. Over 8 eV ε₁ often grazes zero, so the plasmon can be many eV wide, and another zero could have counted. Its energy hasn't been tested against measurement.", "The remaining notes are on the crystal's structure and ground state.", "Tb is calculated as trivalent, with its 4f electrons held in the core, so their moment and levels are left out. Its PAW file is pslibrary's, regenerated with an added f projector that was set by agreement with VASP."], "structure": {"cell": {"a": 8.504, "c": 6.538}, "sites": [["Tb", "4d", "1/3", "2/3", 0], ["Tb", "6g", 0.2206, 0, 0.25], ["Ge", "6g", 0.5893, 0, 0.25], ["C", "2b", 0, 0, 0]], "relaxed_in": "r²SCAN", "starting_structure": "a calculated one from the Materials Project"}, "values": {"unscreened_plasma_energy_of_free_electrons_eV": 1.85, "least_unscreened_plasma_energy_over_polarisations_eV": 1.07, "polarisation_of_plasmon_and_onset": "along c", "lowest_plasmon_eV": 15.21, "interband_onset_eV": null, "reflectance_percent": {"450 nm": 41, "550 nm": 46, "633 nm": 41, "650 nm": 41}, "permittivity_at_633_nm": {"ε1": 7.1, "ε2": 13}, "dip_in_reflectance": {"wavelength_nm": 660, "reflectance_percent": 41}, "interband_ε2": {"0.5 eV": 25, "0.75 eV": 17, "1 eV": 27, "1.25 eV": 23, "1.5 eV": 15, "2 eV": 13, "3 eV": 11, "5 eV": 10}, "colour_CIELAB": {"L*": 73, "a*": -7, "b*": 3, "C*": 7}, "sunlight_absorbed_by_an_opaque_piece_percent": 54, "daylight_through_a_10_nm_film_percent": 29, "width_of_hyperbolic_range_eV": 0.0, "absorption_of_a_small_sphere_in_water_um2_per_um3": {"400 to 700 nm": 15, "700 to 1350 nm": 6.4}, "mean_interband_ε2_from_800_to_2500_nm": 22}, "ground_state": {"method": "r²SCAN", "program": "our DFT code", "energy_above_hull_meV_per_atom": 32, "magnetic_order_without_4f_moments": "none"}, "notes_on_the_results": {"notes": ["The free electrons' plasma energy is 1.85 eV (1.1 across c and 2.8 along c). The plasmon is given for light polarised along c, where the crystal conducts best. That polarisation's ε₁ first rises through zero at 0.72 eV, but with an ε₂ of 16 that is too damped to count as a plasmon. The lowest zero that is sharp, or has little loss, is the plasmon at 15.21 eV.", "Up to 8 eV, the mean ε₂ of the transitions between bands has local peaks of 29 at 1.1 eV, 18 at 2.3 eV and 10 at 5.1 eV. For light polarised along c, the ε₂ of the transitions between bands is already over 1 at 0.3 eV, the lowest energy that is looked at, so no onset is given. A clear window, in which it stays under 1 just above the plasmon, is looked for only where the plasmon lies under 5 eV.", "At 633 nm, depending on the polarisation, it reflects 40% across c and 43% along c, a contrast of 3 points.", "The absorption of a small sphere of it in water has no strong, clear peak between 0.5 and 5 eV, but rises to 43 μm² per μm³ by 5 eV. The sphere's plasmon needs ε₁ near −3.5 and a small ε₂.", "From 2.36 eV to 2.92 eV, ε₁ is negative for one polarisation and positive for another, and that is the widest of several such stretches. But to count as hyperbolic it has to be larger in size than ε₂ in both, and no such range is 0.05 eV wide. Within that stretch it comes nearest at 2.52 eV, where ε is 3.5 + 12i across c and −3.0 + 15i along c."]}, "run_times": {"this_property": ["Our DFT code, r²SCAN single point with independent-particle optics (18 atoms, 175 k-points, 165 empty bands): 37 min on 4 vCPUs (AMD EPYC)."]}}